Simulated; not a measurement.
{"film": "amorphous In–Ga–Zn oxide (In:Ga:Zn = 5:1:6)", "defect": "one added H", "method": "Plane-wave PAW DFT in VASP 6.6.1, with the potentials In_d, Ga_d_GW, Zn, O and H, at 450 eV, in a periodic amorphous cell of about 72 metal atoms, made self-consistent at the one k-point (¼, ¼, ¼). Each run begins with a rough one in PBEsol, which in a charged cell gives a BRMIX warning, as it starts from neutral atoms. Every run is a single point at a structure that r²SCAN relaxed in our DFT code, in a cell that a learned potential had quenched. A defect's structure is a minimum from a search about one site. It needn't be the lowest there, nor its charge the stable one. The cell has one defect for about 100 O, and a uniform background cancels any charge. Its O are matched to the perfect film's by the least movement, which also names any vacant site, and a distance from the defect is from the nearest of that site and its H. r²SCAN and LAK are meta-GGAs, and HSE06 is a screened hybrid. A quadrupole coupling, as NMR sees it, is C_Q = eQV_zz/h, where V_zz is the largest principal value in size of the electric field gradient at the nucleus, with the atoms at rest and no spin. η is that tensor's asymmetry, from 0 to 1, and near 1 the sign of C_Q means little. Q is 2.85783 for ²H, −25.58 for ¹⁷O, 772 for ¹¹⁵In, 107 for ⁷¹Ga and 122 for ⁶⁷Zn, in mb (Pyykkö, Mol. Phys. 116, 1328, 2018), the last good to 8%. The cores are frozen, so their polarisation is left out. The atoms described are any H, any hydroxyl's O, the nearest metal to any H on metal and, where electrons are trapped, the nearby metal or pair of metals whose spheres gain most s electrons in r²SCAN. Beside an H, those must also match the metals that hold the electrons in our DFT code. If that leaves no O or no metal, the most changed one is added, which is that within 4 Å whose 1s level the defect moves most, up or down. In, Ga and Zn count as bonded to O within 2.65, 2.35 and 2.5 Å, and to H within 2.45, 2.2 and 2.25, and H to O within 1.3.", "film's_making": "The film is modelled by 7 cubic, periodic and stoichiometric cells of 162 atoms, with no surface and no hydrogen of their own. A learned potential cooled each from a melt, at 10 K/ps from 1,900 to 700 K, at no pressure. 1 more of this film's cells was dropped for beginning to crystallise. r²SCAN relaxed the cells to zero pressure, though a cube keeps a shear stress of about 1 GPa, and aged them: it put a vacancy (neutral, and +2) or a proton at each O, or a hydride beside each metal atom, relaxed, undid that and relaxed again, and kept any form that was over 0.04 eV lower with no O–O or metal–metal bond. A wider search can still find lower ones. A sputtered or ALD film isn't made so, and its structure may differ.", "known_errors": "Against PySCF's r²SCAN with all electrons in 11 small molecules, the gradients at In, Ga and Zn were on average 10 to 12% too small with the usual potentials, and 2 to 4% with semicore ones, which free the next s and p shells. With either they were about 4% too small at O, and 3% too large at H. In four cells of amorphous InGaZnO₄, semicore potentials raised In's by 10%, Ga's by 9% and Zn's by 4%. No value here is corrected for that. In five defects' cells with the usual potentials, a cutoff of 600 eV or four k-points moved an element's in r²SCAN by under 1% on average. No larger cell was tried, and no second code has repeated a film.", "lab_check": "Against seven measured couplings of Zn, Ga and O in crystalline oxides and hydroxides, r²SCAN's median miss was 20%, which misses our bar of 15%, LAK's 20% and HSE06's 18%. r²SCAN's were 20 to 26% too small at three Ga, 43% at the one Zn, and up to 17% too large at three O. With semicore potentials, which we tried afterwards, its median miss was 18%. We found none at In or H, or in a film.", "series": "Quadrupole couplings: added H atoms in amorphous In–Ga–Zn oxide (In:Ga:Zn = 5:1:6)", "cell": {"name": "cell 3, site 79", "atoms_with_no_defect": "In30 Ga6 Zn36 O90", "side_Å": 12.78, "film's_density_g/cm³": 6.14}, "charge": "−1", "hydrogen_is": "a hydroxyl", "atoms_within_4_Å_of_the_defect_or_described_below,_by_their_numbers_in_this_cell,_xyz_in_Å": "H 162: 0.00 0.00 0.00; O 146: -0.64 0.70 0.19; O 72: 1.50 -1.34 -0.59; Zn 71: -0.26 1.17 2.14; O 118: 1.00 -0.52 2.34; In 8: -0.42 -1.42 -2.13; In 14: -2.56 -0.22 0.55; Ga 35: 2.28 -0.90 1.07; O 79: -1.89 -1.92 -0.53; Zn 53: -0.41 1.19 -2.61; O 83: -1.76 -0.47 2.45; O 156: 0.22 2.70 -1.64; Zn 65: -0.40 -1.86 2.55; O 148: 1.31 2.40 1.70; In 18: 1.84 2.63 -0.33; O 109: 2.73 1.29 -1.93; O 144: 3.53 0.40 0.80; In 9: 2.91 -0.91 -2.12; Zn 39: -1.40 -3.45 0.59; O 137: -3.47 1.60 0.06; O 77: -1.54 2.94 2.21", "about_this_form": ["A wider search in r²SCAN has since found a lower form at this site and charge.", "In r²SCAN this form's highest filled level lies over the conduction edge or within 0.3 eV of it, so in a larger cell the band may take its electrons.", "Its H is bonded as at charge +1, and metals nearby trap the two further electrons. Except in Ga-rich films with no In, such forms nearly always lie over their site's form at +1 in HSE06, even with the Fermi level at the conduction edge."], "nuclei": [{"nucleus": "²H of atom 162", "is": "a hydroxyl's H", "neighbours_(and_how_many_O_each_metal_has)": "nearest O at 0.968 and 2.09 Å; its O has Zn at 2.03 Å (6 O), In at 2.16 Å (5 O)", "C_Q_MHz": {"r²SCAN": 0.287, "LAK": 0.287, "HSE06": 0.289}, "η": {"r²SCAN": 0.05, "LAK": 0.05, "HSE06": 0.05}}, {"nucleus": "¹⁷O of atom 146", "is": "a hydroxyl's O", "neighbours_(and_how_many_O_each_metal_has)": "Zn at 2.03 Å (6 O), In at 2.16 Å (5 O); H at 0.968 Å", "from_the_defect_Å": 0.97, "in_the_perfect_film": "Zn at 1.96 Å (4 O), In at 2.02 Å (4 O), In at 2.12 Å (5 O)", "moved_from_there_Å": 1.7, "in_the_perfect_film_in_r²SCAN": {"C_Q_MHz": 5.42, "η": 0.18}, "C_Q_MHz": {"r²SCAN": -6.66, "LAK": -7.01, "HSE06": -6.71}, "η": {"r²SCAN": 0.43, "LAK": 0.39, "HSE06": 0.44}}, {"nucleus": "¹¹⁵In of atom 8", "is": "a metal with a share of the trapped electrons", "neighbours": "O at 2.10, 2.23, 2.31 and 2.47 Å; nearest metal Zn at 2.65 Å", "from_the_defect_Å": 2.6, "in_the_perfect_film": "O at 1.98, 2.02, 2.12 and 2.22 Å; nearest metal In at 3.15 Å", "moved_from_there_Å": 1.0, "s_electrons_gained_in_r²SCAN": 0.16, "in_the_perfect_film_in_r²SCAN": {"C_Q_MHz": -461, "η": 0.37}, "C_Q_MHz": {"r²SCAN": -376, "LAK": -392, "HSE06": -401}, "η": {"r²SCAN": 0.31, "LAK": 0.3, "HSE06": 0.32}}, {"nucleus": "⁶⁷Zn of atom 53", "is": "a metal with a share of the trapped electrons", "neighbours": "O at 1.91, 2.00 and 2.04 Å; nearest metal In at 2.65 Å", "from_the_defect_Å": 2.9, "in_the_perfect_film": "O at 1.91, 1.96, 1.97 and 2.06 Å; nearest metal Zn at 3.12 Å", "moved_from_there_Å": 0.37, "s_electrons_gained_in_r²SCAN": 0.05, "in_the_perfect_film_in_r²SCAN": {"C_Q_MHz": 33.0, "η": 0.34}, "C_Q_MHz": {"r²SCAN": -16.6, "LAK": -17.0, "HSE06": -17.4}, "η": {"r²SCAN": 0.27, "LAK": 0.32, "HSE06": 0.34}}], "other_atoms_within_4_Å": {"columns": "the atom (and its neighbours), its distance from the defect in Å, C_Q in MHz in the perfect film in r²SCAN, the same here in r²SCAN, LAK and HSE06, and η here in r²SCAN", "rows": ["O 72 (In3Ga) 2.09 2.75 1.78 1.70 1.86 0.95", "Zn 71 (6 O, was 5 O) 2.45 -25.5 4.9 4.9 5.0 0.38", "O 118 (GaZn3) 2.60 -2.56 -2.68 -2.59 -2.80 0.33", "In 14 (5 O) 2.63 153 -140 -137 149 0.98", "Ga 35 (4 O) 2.68 17.0 16.7 16.7 17.1 0.49", "O 79 (In2Zn2) 2.74 3.27 3.12 2.98 3.26 0.57", "O 83 (In2Zn2) 3.06 -2.98 3.94 3.72 4.08 0.19", "O 156 (InZn2) 3.16 4.80 5.29 4.93 5.52 0.13", "Zn 65 (4 O) 3.19 15.4 18.3 18.6 18.6 0.55", "O 148 (In2Zn2) 3.22 3.34 -3.63 -3.42 -3.86 0.86", "In 18 (5 O) 3.22 216 221 218 234 0.66", "O 109 (In3Zn) 3.59 -1.93 2.48 2.41 2.56 0.92", "O 144 (In2Ga) 3.64 4.72 4.67 4.31 4.95 0.32", "In 9 (5 O) 3.71 -145 -158 -155 -168 0.90", "Zn 39 (3 O, was 4 O) 3.77 -19.8 50.3 51.4 51.3 0.33", "O 137 (InZn3) 3.82 0.94 1.19 1.05 1.28 0.15", "O 77 (InZn3) 3.99 -2.58 -2.10 -1.95 -2.24 0.81"]}, "run_times": ["r²SCAN ground state, with core levels and field gradients, in VASP, 2 runs (162 to 163 atoms): 540 to 588 s each on 16 vCPUs (AMD EPYC, Intel Xeon).", "LAK ground state, with core levels and field gradients, in VASP (163 atoms): 910 s on 16 vCPUs (AMD EPYC).", "HSE06 ground state, with core levels and field gradients, in VASP (163 atoms): 2,845 s on 16 vCPUs (Intel Xeon)."]}